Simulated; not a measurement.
{"formula": "Ti4NSe5", "space_group": "C2/m", "property": "plasma frequency and Fermi velocity", "method": {"name": "r²SCAN", "program": "The DFT code and BoltzTraP2 26.3.1", "known_error": "In our tests on 28 metals, its plasma frequencies missed the measured ones by 13% in the median and were mostly too high, most of all in the magnets Fe and FeSn, at 1.7 and 2.6 times the measured."}, "notes": ["BoltzTraP2 interpolated the bands from 6742 irreducible k-points. The sums over the Fermi surface are at 300 K, without spin–orbit coupling. The plasma frequency is Drude's, unscreened. All electrons are taken to have one mean free path λ, which isn't calculated. Correlations that make electrons heavier are left out."], "values": {"plasma_frequency_eV": 2.28, "rms_fermi_velocity_1e5_m_per_s": 2.84, "resistivity_times_mean_free_path_1e-16_ohm_m2": 28.9, "lowest_plasma_frequency_eV": 0.94, "highest_plasma_frequency_eV": 3.49, "resistivity_times_mean_free_path_along_best_axis_1e-16_ohm_m2": 13.1, "resistivity_times_mean_free_path_along_worst_axis_1e-16_ohm_m2": 148}, "structure": {"cell": {"a": 15.707, "b": 3.39, "c": 7.048, "beta": 102.41}, "sites": [["Ti", "4i", 0.1341, 0, 0.0666], ["Ti", "4i", 0.4991, 0, 0.2124], ["N", "2a", 0, 0, 0], ["Se", "2c", 0, 0, 0.5], ["Se", "4i", 0.3335, 0, 0.1724], ["Se", "4i", 0.3385, 0, 0.6677]], "relaxed_in": "r²SCAN", "starting_structure": "a calculated one from the Alexandria database"}, "ground_state": {"method": "r²SCAN", "program": "dft", "energy_above_hull_meV_per_atom": 118, "magnetic_order": "none"}, "notes_on_the_results": {"notes": ["The plasma frequency is 3.49 eV along b, 1.58 at 7° from c and 0.94 at 7° from the normal to the bc plane, with a root mean square of 2.28. On their own k-mesh, these sums have 0.45 states per eV and atom at the Fermi level.", "The resistivity times λ is 13.1 × 10⁻¹⁶ Ω m² along b, 49.0 at 5° from c and 148 at 5° from the normal to the bc plane, with a harmonic mean of 28.9."]}, "run_times": {"this_property": ["r²SCAN single point with band energies, 13 runs (10 atoms, 288 k-points): from 13 s (bands at 128 k-points) to 40 s (bands at 1,685 k-points) on 16 vCPUs, summing to 5.0 min.", "BoltzTraP2, band interpolation and Boltzmann transport, 4 runs (10 atoms, 6 bands): from 3 s (128 irreducible k-points) to 38 s (2,430 irreducible k-points) on 4 vCPUs (AMD EPYC), summing to 49 s.", "BoltzTraP2, band interpolation and Boltzmann transport (10 atoms, 6 bands, 6,742 irreducible k-points): 4.8 min on 32 vCPUs (AMD EPYC).", "Together these used 3.9 vCPU-hours."]}}